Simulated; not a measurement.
{"formula": "La5PtGa2", "space_group": "Pbam", "property": "optical response and colour of a metal", "method": {"name": "r²SCAN", "program": "dft", "known_error": "In our tests on 21 metals, its reflectance near 633 nm missed the measured one by 4 percentage points in the median, but by 19 to 28 in copper, TiN and AuAl₂, and in an earlier test by 38 in VN."}, "notes": ["The spectrum is that of independent particles, without local fields or spin–orbit coupling. The free electrons' damping isn't calculated, but taken as 0.1 eV. The transitions between bands are smeared by 0.1 eV, and their lifetimes, which would smooth peaks and dips, are left out.", "A reflectance is a flat surface's at normal incidence, and the colour is that of its mirror reflection in daylight. They and ε are means over polarisations. The film is free-standing and has that mean ε, and the sunlight is AM1.5G. The sphere is far smaller than the wavelength, and a value for a range is a mean over photon energy.", "r²SCAN misplaces the f levels of La, so the transitions from or to them are unreliable.", "The lowest plasmon is taken as the first energy at which ε₁ rises through zero with an ε₂ under 2, or under 5 if that zero is sharp. The strongest peak of energy loss can lie far higher. Over 8 eV ε₁ often grazes zero, so the plasmon can be many eV wide, and another zero could have counted. Its energy hasn't been tested against measurement."], "values": {"unscreened_plasma_energy_of_free_electrons_eV": 2.06, "least_unscreened_plasma_energy_over_polarisations_eV": 1.81, "polarisation_of_plasmon_and_onset": "along c", "lowest_plasmon_eV": 11.93, "interband_onset_eV": null, "reflectance_percent": {"450 nm": 57, "550 nm": 59, "633 nm": 60, "650 nm": 60}, "permittivity_at_633_nm": {"ε1": -5.9, "ε2": 20}, "interband_ε2": {"0.5 eV": 74, "0.75 eV": 53, "1 eV": 42, "1.25 eV": 31, "1.5 eV": 25, "2 eV": 19, "3 eV": 6.8, "5 eV": 6.7}, "plasmonic_quality_−ε1/ε2_at_633_nm": 0.3, "colour_CIELAB": {"L*": 81, "a*": 0, "b*": 3, "C*": 3}, "sunlight_absorbed_by_an_opaque_piece_percent": 39, "daylight_through_a_10_nm_film_percent": 27, "width_of_hyperbolic_range_eV": 0.0, "absorption_of_a_small_sphere_in_water_um2_per_um3": {"400 to 700 nm": 23, "700 to 1350 nm": 5.1}, "mean_interband_ε2_from_800_to_2500_nm": 43}, "structure": {"cell": {"a": 7.888, "b": 12.689, "c": 4.808}, "sites": [["La", "2a", 0, 0, 0], ["La", "4g", 0.1507, 0.2906, 0], ["La", "4h", 0.1851, 0.5781, 0.5], ["Pt", "2c", 0, 0.5, 0], ["Ga", "4h", 0.071, 0.8336, 0.5]], "relaxed_in": "r²SCAN", "starting_structure": "a calculated one from the Alexandria database"}, "ground_state": {"method": "r²SCAN", "program": "dft", "energy_above_hull_meV_per_atom": 33, "magnetic_order": "none"}, "notes_on_the_results": {"notes": ["The free electrons' plasma energy is 2.06 eV (2.0 along a, 1.8 along b and 2.4 along c). The plasmon is given for light polarised along c, where the crystal conducts best. That polarisation's ε₁ first rises through zero at 3.14 eV, but with an ε₂ of 5.5 that is too damped to count as a plasmon. The lowest zero that is sharp, or has little loss, is the plasmon at 11.93 eV.", "Up to 8 eV, the mean ε₂ of the transitions between bands has a local peak of 8.7 at 4.2 eV. For light polarised along c, the ε₂ of the transitions between bands is already over 1 at 0.3 eV, the lowest energy that is looked at, so no onset is given. A clear window, in which it stays under 1 just above the plasmon, is looked for only where the plasmon lies under 5 eV.", "At 633 nm, depending on the polarisation, it reflects 62% along a, 60% along b and 57% along c, a contrast of 6 points by the unrounded values.", "Between 0.5 and 5 eV, a small sphere of it in water absorbs with its most prominent peak at 3.12 eV, where its cross-section for each volume is 48 μm² per μm³ and ε is −2.6 + 6.0i for the polarisation that absorbs most. By 5 eV that cross-section has risen further, to 73. The sphere's plasmon needs ε₁ near −3.5 and a small ε₂.", "From 3.15 eV to 4.53 eV, ε₁ is negative for one polarisation and positive for another, and that is the widest of several such stretches. But to count as hyperbolic it has to be larger in size than ε₂ in both, and no such range is 0.05 eV wide. Within that stretch it comes nearest at 3.36 eV, where ε is −2.1 + 6.7i along a, −0.90 + 5.8i along b and 2.0 + 6.4i along c."]}, "run_times": {"this_property": ["r²SCAN single point with independent-particle optics (16 atoms, 120 k-points, 30-point k-mesh for the optics, 360 bands, k·p interpolation between the k-points): 4.8 min on 4 vCPUs (AMD EPYC)."]}}